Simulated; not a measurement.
{"formula": "ScPt9In2", "space_group": "P4/mmm", "property": "electric field gradients and quadrupole couplings", "method": {"name": "r²SCAN", "program": "dft", "known_error": "These runs use's own PAW data, which differ from the ground state's."}, "notes": ["The gradients are for atoms at rest. Vzz is the tensor's principal value of largest size. A coupling is the size of eQVzz/h, for the isotope's tabulated quadrupole moment Q (Stone, IAEA, INDC(NDS)-0833, 2021). A site's number counts its element's sites in the structure's order.", "Spin–orbit coupling is left out, which can move the gradients at and beside Pt and In. In our tests it moved some heavy elements' by next to nothing, and Bi's in Bi₂Se₃ by over half."], "caution": "Some of these results are doubtful; see the notes after them.", "structure": {"cell": {"a": 4.002, "c": 12.007}, "sites": [["Sc", "1a", 0, 0, 0], ["Pt", "1c", 0.5, 0.5, 0], ["Pt", "2e", 0, 0.5, 0.5], ["Pt", "2h", 0.5, 0.5, 0.3319], ["Pt", "4i", 0, 0.5, 0.1634], ["In", "2g", 0, 0, 0.3335]], "relaxed_in": "r²SCAN", "starting_structure": "a calculated one from the Alexandria database"}, "values": {"sites": {"Sc": {"Vzz_1e21_V_per_m2": -0.26, "asymmetry": 0.0, "isotope": "45Sc", "quadrupole_coupling_size_MHz": 1.39, "highest_NQR_line_MHz": 0.297}, "Pt1": {"Vzz_1e21_V_per_m2": -11.9, "asymmetry": 0.0, "Vzz_axis": "along c"}, "Pt2": {"Vzz_1e21_V_per_m2": -10.9, "asymmetry": 0.09, "Vzz_axis": "at right angles to c"}, "Pt3": {"Vzz_1e21_V_per_m2": -7.6, "asymmetry": 0.0, "Vzz_axis": "along c"}, "Pt4": {"Vzz_1e21_V_per_m2": -8.2, "asymmetry": 0.04, "Vzz_axis": "at right angles to c"}, "In": {"Vzz_1e21_V_per_m2": 0.69, "asymmetry": 0.0, "isotope": "115In", "quadrupole_coupling_size_MHz": 12.9, "highest_NQR_line_MHz": 2.16}}}, "ground_state": {"method": "r²SCAN", "program": "dft", "energy_above_hull_meV_per_atom": 1, "magnetic_order": "none"}, "notes_on_the_results": {"notes": ["By Löwdin's projections in the DFT code, Pt1's d orbitals hold 8.96 electrons, and dxy + dx²−y² − (dxz + dyz)/2 − dz² is +0.07, with z along the axis of Vzz; Pt2's d orbitals hold 9.02 electrons, and dxy + dx²−y² − (dxz + dyz)/2 − dz² is +0.05, with z along the axis of Vzz; Pt4's d orbitals hold 9.00 electrons, and dxy + dx²−y² − (dxz + dyz)/2 − dz² is +0.07, with z along the axis of Vzz. These counts move charge from anions to cations, so they compare only between sites with like neighbours, and to about 0.03 electron. A positive imbalance makes Vzz more positive, but uneven p orbitals, which aren't counted, often outweigh it.", "The gradient at Pt1, Pt2, Pt3 and Pt4 is what is left of large parts that cancel.", "At Sc and In, a coarser mesh of k-points may change the gradient by up to a quarter, or by 0.04 × 10²¹ V/m² where it is small.", "We haven't compared a gradient at Pt1, Pt2, Pt3 and Pt4 with measurement, so the known error doesn't cover it."]}, "run_times": {"this_property": ["r²SCAN single point with electric field gradients (12 atoms, 968 k-points): 83 s on 4 vCPUs (Intel Xeon).", "r²SCAN single point with electric field gradients on a coarser k-mesh as a check (12 atoms, 432 k-points): 17 s on 4 vCPUs (Intel Xeon).", "r²SCAN single point (12 atoms, 432 k-points): 31 s on 4 vCPUs (AMD EPYC).", "Together these used 8.7 vCPU-minutes."]}}